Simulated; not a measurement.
{"series": "Responses to fields and strains: GaN with 8 Zn on cation sites and 8 X on cation sites, in a cell of 48 formula units, as a film at -2% strain", "what_changes": "the element X", "about": "These values are gathered from the members' own records, and the series may have further members that aren't given here. A pair of members is compared in the methods that have both. The methods disagree on it if two put it in opposite orders, each by more than any stated margin, and it's otherwise too close to tell if one is within that margin. Signs are counted likewise. A percentage is null where the mean size is within the margin. Agreement between methods doesn't show that they're right.", "quantities": [{"quantity": "the wurtzite phase's static permittivity along c", "methods_and_checks": ["DFT, for one domain at 0 K, from structures that the learned potential PET-MAD proposed. Each functional has its own relaxations. Against measurements, the static permittivity of stress-free cells in r²SCAN+rVV10 had errors of +0 to +1% (2 values) in GaN."], "members": [{"member": "Ti", "r²SCAN+rVV10": 12.5, "r²SCAN": 12.63, "PBEsol": 13.41, "LDA": 12.96}, {"member": "Zr", "r²SCAN+rVV10": 13.44, "r²SCAN": 13.44, "PBEsol": 14.21, "LDA": 14.04}, {"member": "Hf", "r²SCAN+rVV10": 12.15, "r²SCAN": 12.22, "PBEsol": 12.9, "LDA": 12.48}, {"member": "Si", "r²SCAN+rVV10": 10.67, "r²SCAN": 10.79, "PBEsol": 11.35, "LDA": 10.87}], "agreement": {"margin": 0.05, "all methods": {"on_each_member's_sign": {"agree": 4, "disagree": 0}, "on_each_pair's_order": {"agree": 6, "disagree": 0}}, "r²SCAN against r²SCAN+rVV10": {"on_each_member's_sign": {"agree": 4, "disagree": 0}, "on_each_pair's_order": {"agree": 6, "disagree": 0}, "mean_difference": 0.08, "mean_absolute_difference_as_percent_of_the_mean_size": 0.7, "mean_absolute_difference_in_changes_between_members_as_percent_of_their_mean_size": 5.1}, "PBEsol against r²SCAN+rVV10": {"on_each_member's_sign": {"agree": 4, "disagree": 0}, "on_each_pair's_order": {"agree": 6, "disagree": 0}, "mean_difference": 0.778, "mean_absolute_difference_as_percent_of_the_mean_size": 6.4, "mean_absolute_difference_in_changes_between_members_as_percent_of_their_mean_size": 8.2}, "LDA against r²SCAN+rVV10": {"on_each_member's_sign": {"agree": 4, "disagree": 0}, "on_each_pair's_order": {"agree": 6, "disagree": 0}, "mean_difference": 0.397, "mean_absolute_difference_as_percent_of_the_mean_size": 3.3, "mean_absolute_difference_in_changes_between_members_as_percent_of_their_mean_size": 15.4}}}, {"quantity": "the wurtzite phase's e33, in C/m²", "methods_and_checks": ["DFT, for one domain at 0 K, from structures that the learned potential PET-MAD proposed. Each functional has its own relaxations. This quantity wasn't checked against measurements in GaN."], "members": [{"member": "Ti", "r²SCAN+rVV10": 0.59, "r²SCAN": 0.52, "PBEsol": 0.57, "LDA": 0.65}, {"member": "Zr", "r²SCAN+rVV10": 1.22, "r²SCAN": 1.09, "PBEsol": 1.17, "LDA": 1.38}, {"member": "Hf", "r²SCAN+rVV10": 0.97, "r²SCAN": 0.86, "PBEsol": 0.91, "LDA": 1.01}, {"member": "Si", "r²SCAN+rVV10": 0.52, "r²SCAN": 0.44, "PBEsol": 0.5, "LDA": 0.57}], "agreement": {"margin": 0.015, "all methods": {"on_each_member's_sign": {"agree": 4, "disagree": 0}, "on_each_pair's_order": {"agree": 6, "disagree": 0}}, "r²SCAN against r²SCAN+rVV10": {"on_each_member's_sign": {"agree": 4, "disagree": 0}, "on_each_pair's_order": {"agree": 6, "disagree": 0}, "mean_difference": -0.0975, "mean_absolute_difference_as_percent_of_the_mean_size": 11.8, "mean_absolute_difference_in_changes_between_members_as_percent_of_their_mean_size": 8.5}, "PBEsol against r²SCAN+rVV10": {"on_each_member's_sign": {"agree": 4, "disagree": 0}, "on_each_pair's_order": {"agree": 6, "disagree": 0}, "mean_difference": -0.0375, "mean_absolute_difference_as_percent_of_the_mean_size": 4.5, "mean_absolute_difference_in_changes_between_members_as_percent_of_their_mean_size": 6.0}, "LDA against r²SCAN+rVV10": {"on_each_member's_sign": {"agree": 4, "disagree": 0}, "on_each_pair's_order": {"agree": 6, "disagree": 0}, "mean_difference": 0.0775, "mean_absolute_difference_as_percent_of_the_mean_size": 9.4, "mean_absolute_difference_in_changes_between_members_as_percent_of_their_mean_size": 14.9}}}, {"quantity": "the wurtzite phase's d33 with its plane clamped, in pm/V", "methods_and_checks": ["DFT, for one domain at 0 K, from structures that the learned potential PET-MAD proposed. Each functional has its own relaxations. This quantity wasn't checked against measurements in GaN."], "members": [{"member": "Ti", "r²SCAN+rVV10": 1.61, "r²SCAN": 1.43, "PBEsol": 1.65, "LDA": 1.75}, {"member": "Zr", "r²SCAN+rVV10": 3.93, "r²SCAN": 3.52, "PBEsol": 3.99, "LDA": 4.45}, {"member": "Hf", "r²SCAN+rVV10": 2.99, "r²SCAN": 2.68, "PBEsol": 2.95, "LDA": 3.09}, {"member": "Si", "r²SCAN+rVV10": 1.18, "r²SCAN": 1.02, "PBEsol": 1.2, "LDA": 1.28}], "agreement": {"margin": 0.05, "all methods": {"on_each_member's_sign": {"agree": 4, "disagree": 0}, "on_each_pair's_order": {"agree": 6, "disagree": 0}}, "r²SCAN against r²SCAN+rVV10": {"on_each_member's_sign": {"agree": 4, "disagree": 0}, "on_each_pair's_order": {"agree": 6, "disagree": 0}, "mean_difference": -0.265, "mean_absolute_difference_as_percent_of_the_mean_size": 10.9, "mean_absolute_difference_in_changes_between_members_as_percent_of_their_mean_size": 9.1}, "PBEsol against r²SCAN+rVV10": {"on_each_member's_sign": {"agree": 4, "disagree": 0}, "on_each_pair's_order": {"agree": 6, "disagree": 0}, "mean_difference": 0.02, "mean_absolute_difference_as_percent_of_the_mean_size": 1.6, "mean_absolute_difference_in_changes_between_members_as_percent_of_their_mean_size": 3.3}, "LDA against r²SCAN+rVV10": {"on_each_member's_sign": {"agree": 4, "disagree": 0}, "on_each_pair's_order": {"agree": 6, "disagree": 0}, "mean_difference": 0.215, "mean_absolute_difference_as_percent_of_the_mean_size": 8.9, "mean_absolute_difference_in_changes_between_members_as_percent_of_their_mean_size": 13.5}}}, {"quantity": "the wurtzite phase's thickness coupling kt², in %", "methods_and_checks": ["DFT, for one domain at 0 K, from structures that the learned potential PET-MAD proposed. Each functional has its own relaxations. This quantity wasn't checked against measurements in GaN."], "members": [{"member": "Ti", "r²SCAN+rVV10": 0.8, "r²SCAN": 0.7, "PBEsol": 0.8, "LDA": 1.0}, {"member": "Zr", "r²SCAN+rVV10": 3.9, "r²SCAN": 3.1, "PBEsol": 3.6, "LDA": 4.7}, {"member": "Hf", "r²SCAN+rVV10": 2.6, "r²SCAN": 2.1, "PBEsol": 2.3, "LDA": 2.8}, {"member": "Si", "r²SCAN+rVV10": 0.6, "r²SCAN": 0.5, "PBEsol": 0.6, "LDA": 0.8}], "agreement": {"margin": 0.15, "all methods": {"on_each_member's_sign": {"agree": 4, "disagree": 0}, "on_each_pair's_order": {"agree": 6, "disagree": 0}}, "r²SCAN against r²SCAN+rVV10": {"on_each_member's_sign": {"agree": 4, "disagree": 0}, "on_each_pair's_order": {"agree": 6, "disagree": 0}, "mean_difference": -0.375, "mean_absolute_difference_as_percent_of_the_mean_size": 19.0, "mean_absolute_difference_in_changes_between_members_as_percent_of_their_mean_size": 21.4}, "PBEsol against r²SCAN+rVV10": {"on_each_member's_sign": {"agree": 4, "disagree": 0}, "on_each_pair's_order": {"agree": 6, "disagree": 0}, "mean_difference": -0.15, "mean_absolute_difference_as_percent_of_the_mean_size": 7.6, "mean_absolute_difference_in_changes_between_members_as_percent_of_their_mean_size": 10.3}, "LDA against r²SCAN+rVV10": {"on_each_member's_sign": {"agree": 4, "disagree": 0}, "on_each_pair's_order": {"agree": 6, "disagree": 0}, "mean_difference": 0.35, "mean_absolute_difference_as_percent_of_the_mean_size": 17.7, "mean_absolute_difference_in_changes_between_members_as_percent_of_their_mean_size": 15.4}}}, {"quantity": "the wurtzite phase's C33, in GPa", "methods_and_checks": ["DFT, for one domain at 0 K, from structures that the learned potential PET-MAD proposed. Each functional has its own relaxations. Against measurements, the stiffness of stress-free cells in r²SCAN+rVV10 had errors of −2 to +5% (5 values) in GaN."], "members": [{"member": "Ti", "r²SCAN+rVV10": 366.0, "r²SCAN": 361.0, "PBEsol": 347.0, "LDA": 372.0}, {"member": "Zr", "r²SCAN+rVV10": 310.0, "r²SCAN": 309.0, "PBEsol": 294.0, "LDA": 310.0}, {"member": "Hf", "r²SCAN+rVV10": 324.0, "r²SCAN": 322.0, "PBEsol": 309.0, "LDA": 328.0}, {"member": "Si", "r²SCAN+rVV10": 438.0, "r²SCAN": 431.0, "PBEsol": 415.0, "LDA": 446.0}], "agreement": {"margin": 1.5, "all methods": {"on_each_member's_sign": {"agree": 4, "disagree": 0}, "on_each_pair's_order": {"agree": 6, "disagree": 0}}, "r²SCAN against r²SCAN+rVV10": {"on_each_member's_sign": {"agree": 4, "disagree": 0}, "on_each_pair's_order": {"agree": 6, "disagree": 0}, "mean_difference": -3.75, "mean_absolute_difference_as_percent_of_the_mean_size": 1.0, "mean_absolute_difference_in_changes_between_members_as_percent_of_their_mean_size": 4.9}, "PBEsol against r²SCAN+rVV10": {"on_each_member's_sign": {"agree": 4, "disagree": 0}, "on_each_pair's_order": {"agree": 6, "disagree": 0}, "mean_difference": -18.2, "mean_absolute_difference_as_percent_of_the_mean_size": 5.1, "mean_absolute_difference_in_changes_between_members_as_percent_of_their_mean_size": 6.3}, "LDA against r²SCAN+rVV10": {"on_each_member's_sign": {"agree": 4, "disagree": 0}, "on_each_pair's_order": {"agree": 6, "disagree": 0}, "mean_difference": 4.5, "mean_absolute_difference_as_percent_of_the_mean_size": 1.3, "mean_absolute_difference_in_changes_between_members_as_percent_of_their_mean_size": 6.1}}}]}